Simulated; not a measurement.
{"material": "amorphous SiO₂/largely crystalline HfO₂ with an oxide layer of 75% Ge and 25% Nb", "family": "dipole layers between amorphous silica and largely crystalline hafnia", "design": {"dopant": "Nb", "codopant": "Ge", "share": 75}, "added_cations_1e14_per_cm2": {"Ge": 5.44, "Nb": 1.81}, "method": "Learned potentials made this structure. NEP89 quenched the two films, and PET-MAD relaxed them, and then, with every mass set to 25 u, melted the middle of the stack at 5000 K, held it at 3200 K for 4.5 ps, cooled it to 1400 K in 9 ps and then to 100 K, and relaxed it. r²SCAN at 500 eV (PAW, Γ point, dipole correction) then relaxed it for up to 12 steps, towards 0.12 eV/Å. Atoms tagged 0 stayed where the potentials put them, and those tagged 2 moved as one body. The undoped stacks' and crystalline oxides' values were calculated beforehand in the DFT code, with the same PAW files. A threshold shift is the vacuum step of a blank, which is the same stack with a layer of HfO₂, less this stack's.", "check_against_measurements": "This method missed its check: for six elements, differences between mean shifts were 0.32 V off, where 0.25 was allowed and predicting no change gives 0.44. That supports a large change's direction, and not its size. The other quantities are unchecked. No measured shift was compared for Ge. No measured shift was compared for Nb.", "limits": "There is no silicon channel, gate metal or fixed charge, and the layer was put at the interface by hand. The potentials have no explicit long-range electrostatics. PET-MAD's energies favour large dipoles more than r²SCAN's do, so it probably exaggerates differences between layers. The slab's free faces can set its gap. The melt's height is fixed by an assumed volume for each oxide, which the added thickness mostly repeats.", "note": "This is one small glass. Its step scatters from glass to glass by 0.6 to 1.2 V, depending on the layer, so only the mean of many is a prediction. A state's shares are as the DFT code divides it among the atoms, and another division would give other shares.", "zero_of_the_shifts": "The blank only adds HfO₂ to HfO₂, which should shift nothing, yet its vacuum step lies 0.26 ± 0.05 V from that of the stack with no layer, for an unknown cause. So the zero of these shifts is unsure by about that much, and those from the blank were mostly more negative than the measured ones. This layer's mean shift is negative from the blank and positive from the stack with no layer, so the calculation doesn't show which way it moves a threshold.", "threshold_shift_of_all_cells_V": {"mean": -0.084, "standard_error": 0.078, "cells": 128, "mean_from_the_stack_with_no_layer": 0.18}, "r2SCAN": {"vacuum_step_hafnia_less_silica_eV": -2.085, "slab_gap_eV": 3.874, "highest_filled_state_shares": {"Si": 0.01, "O": 0.96, "Hf": 0.03, "Nb": 0.0, "Ge": 0.0}, "lowest_empty_state_shares": {"Si": 0.0, "O": 0.29, "Hf": 0.03, "Nb": 0.66, "Ge": 0.01}, "threshold_shift_V": 0.469, "largest_force_left_eV_per_angstrom": 0.117, "dopants": {"Ge": {"effective_coordination_number": 4.0, "oxygen_bond_angstrom": 1.759, "share_of_its_oxygens_on_Si": 0.5, "share_of_its_oxygens_on_Hf": 0.32}, "Nb": {"effective_coordination_number": 3.92, "oxygen_bond_angstrom": 1.886, "share_of_its_oxygens_on_Si": 0.11, "share_of_its_oxygens_on_Hf": 0.67}}, "Si_O_Si_bridges": 40, "oxygens_on_one_Si": 16, "O_O_bonds": 0}, "structure_from_the_learned_potentials": {"cell_angstrom": [10.5, 10.5, 29.0], "elements": "Si O Si O O O O O O Si O O O O Si Si O Si O Si O O O O Si O Si Si O O Si O O Si Si Si O O O Si O Si O O O Si Si Si Si O O O O O O O O O O O Si Si O O Si O O Si O O O O Hf O O O O O O O O O O O Hf Hf Hf O Hf O O O O O Hf Hf O O Hf O Hf O O O Hf O O O O Hf Hf O O Hf O O O O Hf Hf O O Hf Hf O O Hf O O Hf O O O Hf Hf O O O Hf O Hf O Hf O O Nb O Ge Ge O O O Ge O O O O Nb O O Ge O O Ge O O O Ge O", "tags": "1110101011001010111000011000011000001001101011011110011011100010000111001111212221121112122211122121222212112221222121112112111221111221122122221111111111111111111111111", "positions_angstrom": [[6.731, 8.986, 10.55], [0.128, 1.133, 10.324], [1.721, 8.691, 12.735], [9.895, 1.526, 6.036], [7.371, 4.896, 15.242], [2.95, 8.216, 5.314], [4.076, 8.14, 19.725], [3.954, 6.67, 8.738], [3.301, 8.994, 13.106], [0.282, 0.935, 11.941], [7.539, 0.433, 5.267], [5.524, 9.154, 5.238], [8.822, 7.291, 15.144], [8.316, 4.594, 7.679], [8.215, 0.237, 13.562], [4.426, 3.384, 8.561], [3.386, 4.339, 12.174], [6.987, 5.264, 8.42], [2.247, 2.507, 10.235], [0.412, 2.685, 6.578], [1.203, 8.597, 7.225], [1.874, 0.763, 8.203], [1.94, 2.366, 6.162], [6.379, 6.701, 7.819], [8.254, 6.343, 11.068], [10.326, 4.081, 6.014], [7.068, 9.426, 5.709], [8.041, 10.284, 8.308], [0.317, 2.795, 8.207], [5.581, 8.432, 9.616], [3.942, 5.606, 12.995], [9.375, 7.399, 7.259], [2.1, 6.208, 6.808], [9.219, 7.242, 5.642], [4.06, 9.236, 5.968], [2.875, 1.327, 7.013], [1.095, 2.117, 12.713], [3.12, 4.274, 8.233], [8.546, 5.795, 5.316], [5.816, 4.31, 15.087], [6.722, 0.796, 13.305], [1.636, 7.568, 6.035], [8.347, 9.16, 13.146], [5.764, 4.244, 8.208], [7.415, 5.462, 9.997], [5.39, 1.628, 13.692], [8.265, 1.59, 6.144], [5.12, 7.679, 8.307], [0.648, 6.918, 10.408], [4.781, 3.034, 10.1], [7.874, 7.874, 10.763], [0.289, 7.352, 5.109], [3.415, 0.221, 5.969], [9.852, 6.102, 10.962], [1.556, 7.555, 11.574], [9.588, 9.929, 7.972], [7.94, 6.306, 12.75], [7.519, 10.209, 9.83], [9.286, 0.895, 12.549], [7.849, 1.303, 7.723], [10.303, 8.498, 8.022], [2.657, 5.803, 8.282], [1.517, 5.973, 9.428], [7.112, 9.356, 7.341], [8.732, 4.411, 6.135], [4.313, 8.902, 7.519], [8.168, 8.371, 5.107], [1.133, 1.811, 9.256], [0.862, 6.494, 16.041], [0.041, 8.145, 9.556], [4.19, 2.051, 7.659], [7.878, 3.098, 5.642], [2.522, 1.755, 19.641], [4.294, 1.689, 12.461], [0.139, 4.988, 13.775], [4.606, 1.101, 14.986], [0.717, 4.161, 23.892], [5.223, 4.038, 16.546], [4.219, 4.161, 23.892], [0.718, 9.41, 23.892], [9.47, 1.752, 21.883], [0.924, 3.015, 19.588], [2.447, 5.231, 18.364], [7.719, 9.409, 23.892], [9.565, 1.848, 19.802], [0.499, 9.612, 18.5], [5.908, 7.049, 19.705], [4.22, 9.409, 23.892], [2.505, 6.772, 19.729], [5.97, 9.727, 22.072], [5.967, 1.754, 21.883], [9.47, 9.726, 22.072], [1.685, 1.2, 15.535], [4.027, 9.482, 16.856], [1.02, 2.749, 14.592], [2.468, 8.259, 23.463], [4.216, 6.969, 23.83], [2.369, 0.226, 18.298], [9.47, 3.01, 23.465], [6.33, 3.608, 19.073], [4.219, 5.594, 22.362], [7.721, 4.16, 23.893], [7.721, 6.968, 23.833], [4.22, 1.72, 23.839], [0.449, 4.463, 18.246], [2.469, 4.478, 22.074], [1.679, 8.06, 18.616], [9.591, 8.473, 19.427], [9.47, 4.474, 22.07], [5.969, 3.009, 23.466], [9.47, 8.258, 23.463], [5.292, 0.927, 18.049], [0.719, 6.968, 23.836], [4.22, 0.347, 22.367], [2.463, 7.005, 21.878], [6.002, 3.082, 14.061], [0.72, 1.719, 23.838], [4.12, 2.985, 19.997], [7.579, 4.544, 17.818], [9.149, 1.764, 16.39], [2.471, 1.757, 21.884], [9.725, 0.824, 18.08], [3.39, 1.002, 16.532], [2.469, 3.011, 23.467], [0.68, 0.49, 20.244], [0.527, 5.919, 20.152], [4.341, 4.269, 18.394], [5.97, 4.477, 22.074], [5.97, 7.002, 21.88], [5.879, 1.809, 19.777], [5.983, 5.905, 18.108], [2.683, 6.413, 13.666], [7.722, 1.002, 20.191], [7.72, 0.344, 22.365], [0.719, 5.596, 22.362], [9.062, 3.592, 18.974], [9.43, 2.796, 14.562], [7.719, 1.718, 23.834], [0.721, 0.347, 22.366], [5.997, 7.996, 14.204], [7.721, 5.594, 22.363], [9.472, 7.002, 21.88], [5.969, 8.259, 23.462], [2.47, 9.73, 22.075], [8.577, 0.358, 15.127], [8.76, 4.446, 13.805], [7.648, 2.802, 16.856], [4.881, 8.306, 12.832], [9.432, 6.797, 19.757], [4.321, 5.689, 20.163], [0.788, 8.268, 13.998], [8.339, 3.847, 12.268], [7.7, 7.736, 13.863], [6.295, 8.78, 18.741], [2.34, 4.138, 15.078], [9.369, 5.882, 18.117], [4.255, 0.404, 20.252], [4.644, 9.64, 18.55], [0.148, 3.32, 16.67], [3.14, 2.641, 17.747], [3.59, 2.813, 11.333], [5.873, 9.358, 11.863], [1.107, 10.062, 12.162], [10.444, 7.939, 15.491], [0.012, 9.207, 16.609], [7.794, 6.166, 20.197], [4.656, 6.735, 12.062], [1.539, 5.628, 14.685], [4.93, 5.341, 14.234]]}, "structure_after_r2SCAN": {"cell_angstrom": [10.5, 10.5, 29.0], "elements": "Si O Si O O O O O O Si O O O O Si Si O Si O Si O O O O Si O Si Si O O Si O O Si Si Si O O O Si O Si O O O Si Si Si Si O O O O O O O O O O O Si Si O O Si O O Si O O O O Hf O O O O O O O O O O O Hf Hf Hf O Hf O O O O O Hf Hf O O Hf O Hf O O O Hf O O O O Hf Hf O O Hf O O O O Hf Hf O O Hf Hf O O Hf O O Hf O O O Hf Hf O O O Hf O Hf O Hf O O Nb O Ge Ge O O O Ge O O O O Nb O O Ge O O Ge O O O Ge O", "tags": "1110101011001010111000011000011000001001101011011110011011100010000111001111212221121112122211122121222212112221222121112112111221111221122122221111111111111111111111111", "positions_angstrom": [[6.712, 8.932, 10.541], [0.07, 1.064, 10.271], [1.648, 8.6, 12.699], [9.895, 1.526, 6.036], [7.198, 4.627, 15.296], [2.95, 8.216, 5.314], [3.797, 7.68, 19.63], [3.954, 6.67, 8.738], [3.228, 8.859, 13.104], [0.186, 0.81, 11.878], [7.539, 0.433, 5.267], [5.524, 9.154, 5.238], [8.705, 7.105, 15.082], [8.316, 4.594, 7.679], [8.113, 0.047, 13.472], [4.426, 3.384, 8.561], [3.319, 4.166, 12.228], [6.985, 5.252, 8.412], [2.183, 2.458, 10.258], [0.412, 2.685, 6.578], [1.203, 8.597, 7.225], [1.874, 0.763, 8.203], [1.94, 2.366, 6.162], [6.386, 6.695, 7.814], [8.218, 6.276, 11.052], [10.326, 4.081, 6.014], [7.068, 9.426, 5.709], [8.041, 10.284, 8.308], [0.317, 2.795, 8.207], [5.561, 8.424, 9.594], [3.839, 5.458, 13.025], [9.375, 7.399, 7.259], [2.1, 6.208, 6.808], [9.219, 7.242, 5.642], [4.06, 9.236, 5.968], [2.875, 1.327, 7.013], [0.942, 1.984, 12.706], [3.12, 4.274, 8.233], [8.546, 5.795, 5.316], [5.633, 4.085, 15.086], [6.629, 0.653, 13.286], [1.636, 7.568, 6.035], [8.238, 8.974, 13.051], [5.764, 4.244, 8.208], [7.388, 5.388, 9.995], [5.251, 1.424, 13.643], [8.265, 1.59, 6.144], [5.118, 7.668, 8.288], [0.608, 6.862, 10.38], [4.746, 3.016, 10.104], [7.838, 7.799, 10.727], [0.289, 7.352, 5.109], [3.415, 0.221, 5.969], [9.817, 6.046, 10.952], [1.528, 7.458, 11.553], [9.588, 9.929, 7.972], [7.849, 6.155, 12.707], [7.515, 10.159, 9.834], [9.181, 0.706, 12.461], [7.849, 1.303, 7.723], [10.303, 8.498, 8.022], [2.657, 5.803, 8.282], [1.492, 5.938, 9.402], [7.112, 9.356, 7.341], [8.732, 4.411, 6.135], [4.313, 8.902, 7.519], [8.168, 8.371, 5.107], [1.096, 1.782, 9.246], [0.738, 6.324, 15.959], [0.014, 8.111, 9.553], [4.19, 2.051, 7.659], [7.878, 3.098, 5.642], [2.282, 1.287, 19.592], [4.201, 1.488, 12.377], [-0.015, 4.772, 13.767], [4.454, 0.846, 14.917], [0.451, 3.673, 23.85], [5.015, 3.681, 16.507], [3.953, 3.673, 23.85], [0.452, 8.922, 23.85], [9.204, 1.264, 21.841], [0.678, 2.547, 19.577], [2.188, 4.792, 18.34], [7.452, 8.921, 23.85], [9.3, 1.406, 19.769], [0.246, 9.19, 18.475], [5.64, 6.623, 19.671], [3.954, 8.922, 23.85], [2.242, 6.327, 19.689], [5.703, 9.239, 22.03], [5.701, 1.266, 21.841], [9.204, 9.239, 22.03], [1.525, 0.907, 15.432], [3.789, 9.076, 16.728], [0.854, 2.522, 14.598], [2.202, 7.771, 23.421], [3.949, 6.482, 23.788], [2.151, -0.22, 18.229], [9.204, 2.522, 23.423], [6.064, 3.13, 19.002], [3.953, 5.107, 22.32], [7.455, 3.672, 23.851], [7.455, 6.48, 23.791], [3.954, 1.232, 23.797], [0.214, 4.018, 18.272], [2.202, 3.991, 22.032], [1.388, 7.616, 18.606], [9.321, 8.022, 19.357], [9.204, 3.986, 22.028], [5.703, 2.522, 23.424], [9.204, 7.771, 23.422], [5.041, 0.47, 17.998], [0.453, 6.48, 23.794], [3.954, -0.14, 22.325], [2.197, 6.517, 21.837], [5.78, 2.908, 14.002], [0.454, 1.231, 23.796], [3.868, 2.524, 19.969], [7.326, 4.133, 17.788], [8.983, 1.426, 16.361], [2.205, 1.269, 21.842], [9.468, 0.423, 18.053], [3.205, 0.61, 16.429], [2.203, 2.524, 23.425], [0.429, 0.023, 20.199], [0.257, 5.461, 20.119], [4.098, 3.826, 18.36], [5.704, 3.989, 22.032], [5.704, 6.515, 21.838], [5.62, 1.344, 19.731], [5.727, 5.481, 18.094], [2.537, 6.223, 13.654], [7.458, 0.544, 20.154], [7.454, -0.143, 22.323], [0.452, 5.109, 22.321], [8.81, 3.157, 18.969], [9.254, 2.582, 14.565], [7.453, 1.23, 23.792], [0.454, -0.141, 22.324], [5.897, 7.843, 14.187], [7.455, 5.106, 22.321], [9.206, 6.514, 21.839], [5.703, 7.772, 23.42], [2.204, 9.243, 22.033], [8.497, 0.077, 15.035], [8.602, 4.237, 13.816], [7.451, 2.427, 16.79], [4.799, 8.158, 12.802], [9.168, 6.346, 19.691], [4.062, 5.237, 20.134], [0.675, 8.199, 13.935], [8.165, 3.647, 12.29], [7.589, 7.578, 13.816], [6.013, 8.343, 18.702], [2.167, 3.91, 15.111], [9.126, 5.432, 18.059], [3.999, -0.07, 20.199], [4.357, 9.188, 18.448], [-0.008, 2.906, 16.677], [2.925, 2.202, 17.703], [3.553, 2.701, 11.309], [5.808, 9.214, 11.857], [1.058, 9.966, 12.093], [10.336, 7.749, 15.386], [-0.13, 8.976, 16.549], [7.537, 5.7, 20.142], [4.562, 6.571, 12.079], [1.407, 5.396, 14.649], [4.789, 5.206, 14.303]]}, "run_times": ["melt and quench of 2 cells with the learned potential PET-MAD, 64 runs (169 atoms): 3,325 to 6,371 s each on 4 vCPUs (AMD EPYC, Intel Xeon).", "r²SCAN relaxation, 128 runs (169 atoms): 109 to 1,990 s each on 16 vCPUs (AMD EPYC, Intel Xeon).", "HSE06 single point, 4 runs (169 atoms): 419 to 728 s each on 16 vCPUs (AMD EPYC, Intel Xeon)."]}